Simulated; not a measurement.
{"formula": "AgZnSb", "space_group": "Aem2", "property": "plasma frequency and Fermi velocity", "method": {"name": "r²SCAN", "program": "The DFT code and BoltzTraP2 26.3.1", "known_error": "In our tests on 28 metals, its plasma frequencies missed the measured ones by 13% in the median and were mostly too high, most of all in the magnets Fe and FeSn, at 1.7 and 2.6 times the measured."}, "notes": ["BoltzTraP2 interpolated the bands from 652 irreducible k-points. The sums over the Fermi surface are at 300 K, without spin–orbit coupling. The plasma frequency is Drude's, unscreened. All electrons are taken to have one mean free path λ, which isn't calculated. Correlations that make electrons heavier are left out."], "values": {"plasma_frequency_eV": 1.83, "rms_fermi_velocity_1e5_m_per_s": 7.47, "resistivity_times_mean_free_path_1e-16_ohm_m2": 112, "lowest_plasma_frequency_eV": 1.59, "highest_plasma_frequency_eV": 1.94, "resistivity_times_mean_free_path_along_best_axis_1e-16_ohm_m2": 98.7, "resistivity_times_mean_free_path_along_worst_axis_1e-16_ohm_m2": 151}, "structure": {"cell": {"a": 7.609, "b": 4.824, "c": 7.571}, "sites": [["Ag", "4c", 0.0912, 0.25, 0], ["Zn", "4c", 0.4046, 0.25, 0.1539], ["Sb", "4c", 0.2847, 0.25, 0.478]], "relaxed_in": "r²SCAN", "starting_structure": "a calculated one from the Alexandria database"}, "ground_state": {"method": "r²SCAN", "program": "dft", "energy_above_hull_meV_per_atom": 76, "magnetic_order": "none"}, "notes_on_the_results": {"notes": ["The plasma frequency is 1.94 eV along a, 1.93 along b and 1.59 along c, with a root mean square of 1.83. On their own k-mesh, these sums have 0.053 states per eV and atom at the Fermi level.", "The resistivity times λ is 98.7 × 10⁻¹⁶ Ω m² along b, 99.4 along a and 151 along c, with a harmonic mean of 112."]}, "run_times": {"this_property": ["r²SCAN single point with band energies (6 atoms, 405 k-points, bands at 106 k-points): 28 s on 4 vCPUs (AMD EPYC).", "r²SCAN single point with band energies, 4 runs (6 atoms, 405 k-points): from 10 s (bands at 246 k-points) to 16 s (bands at 652 k-points) on 16 vCPUs (AMD EPYC), summing to 54 s.", "BoltzTraP2, band interpolation and Boltzmann transport, 3 runs (6 atoms, 4 bands): from 5 s (106 irreducible k-points) to 7 s (652 irreducible k-points) on 4 vCPUs (AMD EPYC), summing to 17 s.", "Together these used 17 vCPU-minutes."]}}